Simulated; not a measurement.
{"formula": "C10H15NO2S", "space_group": "P2_1", "property": "band gap under pressure", "method": {"name": "r²SCAN+rVV10, from cells of slightly less and more volume with the shape and atoms relaxed, at 0 K", "program": "dft", "known_error": "In our tests of r²SCAN on nine mostly stiff crystals without moments, the gap's dE/d ln V was on average 1.0 eV from the measured one and its dE/dP 7 meV per GPa, though a soft crystal's error per GPa can be many times that."}, "notes": ["Its molecules, chains or layers are only weakly bound to one another, so the modulus, and any slope per GPa, is rough.", "The remaining notes are on the crystal's structure and ground state.", "In a crystal of molecules, the gap in r²SCAN+rVV10 was typically 35 to 45% narrower than by G₀W₀ in our tests."], "structure": {"cell": {"a": 6.727, "b": 6.198, "c": 12.265, "beta": 101.33}, "sites": [["C", "2a", 0.1048, 0.0117, 0.3732], ["C", "2a", 0.1234, 0.8367, 0.3042], ["C", "2a", 0.1826, 1, 0.4862], ["C", "2a", 0.2251, 0.6465, 0.3478], ["C", "2a", 0.2574, 0.2785, 0.8487], ["C", "2a", 0.2608, 0.0481, 0.8063], ["C", "2a", 0.2798, 0.8114, 0.5301], ["C", "2a", 0.3006, 0.6376, 0.4625], ["C", "2a", 0.3507, 0.2922, 0.9725], ["C", "2a", 0.3623, 0.4334, 0.7816], ["H", "2a", 0.0325, 0.1576, 0.3364], ["H", "2a", 0.0631, 0.6776, 0.0237], ["H", "2a", 0.1684, 0.1375, 0.5387], ["H", "2a", 0.2063, 0.5187, 0.2064], ["H", "2a", 0.1815, 0.0349, 0.7199], ["H", "2a", 0.1921, 0.9352, 0.8562], ["H", "2a", 0.2876, 0.1715, 0.0211], ["H", "2a", 0.3004, 0.4208, 0.6926], ["H", "2a", 0.3305, 0.4516, 1.0061], ["H", "2a", 0.345, 0.8012, 0.6181], ["H", "2a", 0.3498, 0.6, 0.8079], ["H", "2a", 0.3781, 0.4919, 0.496], ["H", "2a", 0.4187, 0.0018, 0.8098], ["H", "2a", 0.5133, 0.2633, 0.9819], ["H", "2a", 0.5228, 0.3904, 0.7958], ["O", "2a", 0.0022, 0.0914, 0.1327], ["O", "2a", 0.254, 0.4759, 0.2862], ["N", "2a", 0.1288, 0.7025, 0.1054], ["S", "2a", 0.0093, 0.863, 0.1632]], "relaxed_in": "r²SCAN+rVV10", "starting_structure": "a measured one from the Crystallography Open Database"}, "values": {"gap_slope_with_pressure_meV_per_GPa": -115, "gap_slope_with_log_volume_eV": 1.27, "least_direct_gap_slope_with_log_volume_eV": 1.08, "hydrostatic_bulk_modulus_GPa": 11.1}, "ground_state": {"method": "r²SCAN+rVV10", "program": "dft", "energy_above_hull_meV_per_atom": 183, "band_gap_eV": 3.51, "magnetic_order": "none"}, "notes_on_the_results": {"notes": ["With 2% less and more volume (steps of 0.02 in ln V), and the shape and atoms relaxed, the pressure changes by +0.24 and −0.20 GPa, which is a bulk modulus of 11.1 GPa. Each 1% of volume changes a by 0.33%, b by 0.42% and c by 0.20%, and the angles too.", "The r²SCAN+rVV10 gap changes by −25 meV when squeezed and by +25 meV when stretched, so dE/d ln V is 1.27 eV and dE/dP is −114.6 meV per GPa.", "The least direct gap changes by −21 meV when squeezed and by +22 meV when stretched, so its dE/d ln V is 1.08 eV and its dE/dP is −97.8 meV per GPa.", "The remaining notes are on the crystal's structure and ground state.", "Its volume ends 8% smaller than in the measured structure from which it began. The calculation leaves out thermal and zero-point expansion."]}, "run_times": {"this_property": ["r²SCAN+rVV10 relaxation in a fixed cell, 9 runs (58 atoms, 90 k-points): from 17 s (1 step) to 2.6 min (8 steps) on 16 vCPUs, summing to 15 min.", "r²SCAN+rVV10 single point with band energies, 3 runs (58 atoms, 24 k-points, bands at 48 k-points): 37 to 66 s each on 16 vCPUs (Intel Xeon), summing to 2.6 min.", "Together these used 4.6 vCPU-hours."]}}